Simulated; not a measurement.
{"formula": "AlTi4N3", "space_group": "P6_3/mmc", "property": "phonon spectrum", "method": {"name": "harmonic phonons by finite displacements in r²SCAN", "program": "The DFT code for the forces and phonopy 4.13 for the interpolation, with our own scripts for the force constants and sums", "known_error": "In our tests on crystals that r²SCAN makes metals without moments, the entropy at 298 K was typically 2% from the measured one and at worst 13% too low (13 crystals), the highest optical frequency at Γ, without any longitudinal shift, typically 4% and at worst 14% (14), and the zone's boundary wasn't tested."}, "notes": ["The force constants are from frozen waves at 8 distinct wavevectors, on a superlattice that is at least 11 Å across. The softest waves were calculated again with more k-points.", "The electrons are smeared by 0.15 eV, which weakens any anomaly that comes from the Fermi surface.", "The sums over the modes are given whether or not the crystal survives to each temperature, and leave out anharmonicity, thermal expansion and the electrons' part.", "The k-points can move a metal's low modes far: in our tests a denser mesh raised one by half in one metal, and made a large imaginary one real in another.", "An instability that the Fermi surface causes between the calculated wavevectors could be missed, as could a weak one to a uniform strain.", "The Debye temperature is that of a Debye spectrum with the same mean frequency, and can lie far from the usual one, which rests on the sound waves.", "The dispersion's lines are in the reciprocal axes of the conventional cell, and run from Γ up to the wave that doubles the primitive cell. A point with * is interpolated, which is least sure for the lowest branches, and can make a real mode imaginary."], "caution": "Some of these results are doubtful; see the notes after them.", "values": {"has_imaginary_modes": false, "highest_frequency_cm-1": 633, "optical_frequencies_at_gamma_cm-1": [70, 70, 98, 98, 106, 143, 143, 158, 162, 162, 187, 187, 212, 212, 218, 218, 228, 233, 233, 233, 233, 281, 338, 348, 382, 404, 412, 499, 499, 499, 499, 559, 560, 572, 574, 580, 580, 581, 581, 590, 590, 592, 592, 604, 612], "frequencies_at_zone_boundary_cm-1": {"A": [41, 41, 41, 41, 63, 63, 122, 122, 122, 122, 177, 177, 177, 177, 195, 195, 216, 216, 216, 216, 233, 233, 233, 233, 308, 308, 370, 370, 409, 409, 499, 499, 499, 499, 559, 559, 573, 573, 581, 581, 581, 581, 592, 592, 592, 592, 608, 608], "M": [178, 178, 231, 237, 240, 249, 250, 250, 267, 268, 274, 278, 280, 280, 281, 281, 282, 282, 317, 324, 326, 329, 335, 338, 343, 348, 363, 378, 388, 395, 515, 515, 546, 546, 546, 547, 565, 566, 587, 587, 599, 600, 606, 607, 616, 616, 629, 631], "L": [178, 178, 233, 233, 246, 246, 250, 250, 268, 268, 276, 276, 279, 279, 282, 282, 282, 282, 320, 320, 326, 326, 341, 341, 341, 341, 370, 370, 393, 393, 515, 515, 546, 546, 547, 547, 566, 566, 587, 587, 599, 599, 607, 607, 617, 617, 630, 630]}, "dispersion_cm-1": {"(ζ, 0, 0)": {"ζ = 0": [0, 0, 0, 70, 70, 98, 98, 106, 143, 143, 158, 162, 162, 187, 187, 212, 212, 218, 218, 228, 233, 233, 233, 233, 281, 338, 348, 382, 404, 412, 499, 499, 499, 499, 559, 560, 572, 574, 580, 580, 581, 581, 590, 590, 592, 592, 604, 612], "ζ = 1/4": [157, 160, 163, 173, 184, 191, 193, 199, 201, 213, 233, 238, 240, 245, 246, 250, 257, 257, 259, 274, 279, 288, 293, 297, 324, 341, 344, 361, 365, 371, 504, 504, 535, 535, 556, 558, 569, 571, 575, 576, 597, 598, 599, 600, 603, 603, 607, 608], "ζ = 1/2": [178, 178, 231, 237, 240, 249, 250, 250, 267, 268, 274, 278, 280, 280, 281, 281, 282, 282, 317, 324, 326, 329, 335, 338, 343, 348, 363, 378, 388, 395, 515, 515, 546, 546, 546, 547, 565, 566, 587, 587, 599, 600, 606, 607, 616, 616, 629, 631]}, "(ζ, ζ, 0)": {"ζ = 0": [0, 0, 0, 70, 70, 98, 98, 106, 143, 143, 158, 162, 162, 187, 187, 212, 212, 218, 218, 228, 233, 233, 233, 233, 281, 338, 348, 382, 404, 412, 499, 499, 499, 499, 559, 560, 572, 574, 580, 580, 581, 581, 590, 590, 592, 592, 604, 612], "ζ = 1/3*": [202, 203, 241, 241, 241, 241, 260, 260, 272, 277, 277, 280, 284, 296, 296, 300, 305, 305, 314, 314, 329, 340, 344, 347, 347, 350, 352, 352, 355, 355, 548, 548, 548, 548, 551, 552, 563, 563, 565, 565, 621, 621, 622, 622, 628, 630, 631, 633], "ζ = 1/2": [178, 178, 231, 237, 240, 249, 250, 250, 267, 268, 274, 278, 280, 280, 281, 281, 282, 282, 317, 324, 326, 329, 335, 338, 343, 348, 363, 378, 388, 395, 515, 515, 546, 546, 546, 547, 565, 566, 587, 587, 599, 600, 606, 607, 616, 616, 629, 631]}, "(0, 0, ζ)": {"ζ = 0": [0, 0, 0, 70, 70, 98, 98, 106, 143, 143, 158, 162, 162, 187, 187, 212, 212, 218, 218, 228, 233, 233, 233, 233, 281, 338, 348, 382, 404, 412, 499, 499, 499, 499, 559, 560, 572, 574, 580, 580, 581, 581, 590, 590, 592, 592, 604, 612], "ζ = 1/4*": [21, 21, 32, 60, 60, 91, 107, 107, 135, 135, 168, 168, 171, 184, 184, 213, 213, 217, 218, 218, 233, 233, 233, 233, 290, 326, 359, 378, 406, 411, 499, 499, 499, 499, 559, 560, 572, 574, 580, 580, 581, 581, 591, 591, 592, 592, 605, 611], "ζ = 1/2": [41, 41, 41, 41, 63, 63, 122, 122, 122, 122, 177, 177, 177, 177, 195, 195, 216, 216, 216, 216, 233, 233, 233, 233, 308, 308, 370, 370, 409, 409, 499, 499, 499, 499, 559, 559, 573, 573, 581, 581, 581, 581, 592, 592, 592, 592, 608, 608]}}, "density_of_states": {"bin_width_cm-1": 40, "percent_of_modes": [0, 0, 1, 2, 7, 10, 16, 10, 12, 5, 0, 0, 3, 9, 11, 13]}, "mean_frequency_cm-1": 385, "mean_frequency_by_element_cm-1": {"Al": 255, "Ti": 289, "N": 557}, "debye_temperature_of_the_mean_frequency_K": 739, "widest_gap_cm-1": 87, "branch_groups": [{"branches": 30, "range_cm-1": [0, 412], "kinetic_energy_percent": {"Ti": 76, "Al": 20}}, {"branches": 18, "range_cm-1": [499, 633], "kinetic_energy_percent": {"N": 94}}], "zero_point_energy_meV_per_atom": 71.7, "vibrational_free_energy_meV_per_atom": {"50 K": 72, "100 K": 71, "200 K": 66, "298 K": 53, "600 K": -20, "1000 K": -172}, "vibrational_entropy_J_per_K_mol_atoms": {"50 K": 0.2, "100 K": 2.2, "200 K": 8.9, "298 K": 15.4, "600 K": 30.2, "1000 K": 42.3}, "isochoric_heat_capacity_J_per_K_mol_atoms": {"50 K": 0.9, "100 K": 5.6, "200 K": 14.0, "298 K": 18.6, "600 K": 23.0, "1000 K": 24.2}, "isochoric_specific_heat_at_298_K_J_per_g_K": 0.57, "mean_on_site_force_constant_N_per_m": {"Al": 111, "Ti": 258, "N": 262}, "rms_displacement_along_one_axis_at_298_K_Å": {"Al": 0.076, "Ti": 0.053, "N": 0.057}, "rms_displacement_along_one_axis_at_0_K_Å": {"Al": 0.052, "Ti": 0.037, "N": 0.048}, "rms_displacement_by_axis_at_298_K_Å": {"Al": {"c": 0.06, "perpendicular to c": 0.083}, "Ti": {"c": 0.052, "perpendicular to c": 0.053}, "N": {"c": 0.058, "perpendicular to c": 0.056}}}, "measured": ["The measured heat capacity is 18.75 J/(K·mol of atoms), in a slightly nitrogen-deficient crystal, at room temperature (Barsoum et al., Journal of Applied Physics, 2000).", "A measured heat capacity is at constant pressure, and so tends to lie above one at constant volume. It also includes any share of the spins and of the conduction electrons.", "Measured: Debye temperature 506 °C (calorimetric, adiabatic calorimetry).", "Measured: heat capacity 150 J/(mol K), or 18.75 J/(K·mol of atoms) (298 K).", "Measured: heat capacity 150 J/(mol K), or 18.8 J/(K·mol of atoms) (ceramic, 298 K).", "Measured: heat capacity 150 J/(mol K) (298 K).", "Measured: highest zone-centre phonon 596 cm⁻¹ (highest Raman-active mode, E1g, Raman spectroscopy).", "Measured: highest zone-centre phonon 592 cm⁻¹ (300 K, Raman scattering)."], "structure": {"cell": {"a": 2.98, "c": 23.405}, "sites": [["Al", "2c", "1/3", "2/3", 0.25], ["Ti", "4e", 0, 0, 0.1544], ["Ti", "4f", "1/3", "2/3", 0.0539], ["N", "2a", 0, 0, 0], ["N", "4f", "1/3", "2/3", 0.6052]], "relaxed_in": "r²SCAN", "starting_structure": "a measured one from the Crystallography Open Database"}, "ground_state": {"method": "r²SCAN", "program": "dft", "energy_above_hull_meV_per_atom": 0, "magnetic_order": "none"}, "notes_on_the_results": {"notes": ["The zone's boundary is listed only where a wave doubles the cell. The softest mode there has 75% of its kinetic energy on Ti and 16% on N, and moves the atoms mostly perpendicular to c.", "It's calculated as a metal, without LO–TO splitting, so if the real crystal has a gap, the top of each band of modes may be too low.", "The remaining notes are on the crystal's structure and ground state.", "The ground state's bands, in r²SCAN, touch or overlap only slightly, and that functional can close a real gap."]}, "run_times": {"this_property": ["r²SCAN single point, 2 runs (16 atoms): 13 s (512 k-points) and 23 s (384 k-points) on 4 vCPUs.", "r²SCAN single point, 65 runs: from 20 s (16 atoms, 384 k-points) to 6.3 min (64 atoms, 96 k-points) on 16 vCPUs, summing to 2.3 h.", "phonopy, phonon spectrum and thermal properties from given force constants (16 atoms): 3 s on 4 vCPUs (Intel Xeon).", "phonopy, phonon density of states from given force constants (16 atoms): 2 s on 4 vCPUs (AMD EPYC).", "phonopy, phonon dispersion from given force constants (16 atoms): 2 s on 4 vCPUs (Intel Xeon).", "Together these used 36 vCPU-hours."]}}